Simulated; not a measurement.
{"formula": "Na4AgCl5", "space_group": "Immm", "property": "band gap", "method": {"name": "HSE06, without phonons or spin–orbit coupling, but for the values that name the coupling", "program": "dft"}, "notes": ["HSE06's band edges were sought on its k-mesh, at points where the ground state's bands lie at or near their edges, and where its own levels pointed to a narrower gap. So a place that symmetry doesn't fix is usually taken from those bands, and is only rough.", "Coordinates of k are in the reciprocal axes of the conventional cell."], "structure": {"cell": {"a": 3.966, "b": 5.591, "c": 19.746}, "sites": [["Na", "4i", 0, 0, 0.1998], ["Na", "4i", 0, 0, 0.401], ["Ag", "2a", 0, 0, 0], ["Cl", "2d", 0.5, 0, 0.5], ["Cl", "4j", 0.5, 0, 0.0993], ["Cl", "4j", 0.5, 0, 0.3002]], "relaxed_in": "r²SCAN", "starting_structure": "a calculated one from the Materials Project"}, "values": {"band_gap_eV": 4.25, "gap_type": "indirect", "valence_top_at": "near k = (0.23, 0.5, 0.5)", "conduction_bottom_at": "Γ", "least_direct_gap_eV": 4.68, "least_direct_gap_at": "Γ", "band_gap_with_spin_orbit_eV": 4.23}, "ground_state": {"method": "r²SCAN", "program": "dft", "energy_above_hull_meV_per_atom": 2, "band_gap_eV": 3.33, "magnetic_order": "none"}, "notes_on_the_results": {"notes": ["The gap with spin–orbit coupling is HSE06's, less the 0.02 eV that the coupling takes from the gap in r²SCAN on this structure."], "on_the_method": {"known_error": "In our tests on ten ionic halides to which it gave 4 to 6 eV, HSE06 was 1.1 to 2.6 eV narrower than the measured band gap."}}, "run_times": {"this_property": ["HSE06 single point with band energies (10 atoms, 25 k-points, bands at 6 k-points): 11 s on 16 vCPUs (AMD EPYC).", "r²SCAN+SOC single point with band energies (10 atoms, 40 k-points, with a search for the band edges over many further k-points): 12 s on 16 vCPUs (AMD EPYC).", "Together these used 6.1 vCPU-minutes.", "Of these, the runs added for a study of the band edges with spin–orbit coupling (methods run: r²SCAN+SOC) used 3.2 vCPU-minutes.", "A calculation may also rest on runs that weren't added for it."]}}